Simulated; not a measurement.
{"formula": "Zr2VAu", "space_group": "P4/mmm", "property": "altermagnetism and spin splitting", "method": {"name": "r²SCAN", "program": "dft", "known_error": "Its classing of a given order agreed with a second analysis for all 137 antiferromagnets in our tests, so it is as sure as the calculated order and structure."}, "notes": ["The values leave out spin–orbit coupling.", "The remaining notes are on the crystal's structure and ground state.", "r²SCAN can give a metal moments that are too large, or that the real one lacks, and can choose the wrong order."], "structure": {"cell": {"a": 3.419, "c": 6.631}, "sites": [["Zr", "2g", 0, 0, 0.2414], ["V", "1c", 0.5, 0.5, 0], ["Au", "1d", 0.5, 0.5, 0.5]], "relaxed_in": "r²SCAN", "starting_structure": "a calculated one from the Alexandria database"}, "values": {"is_altermagnet": false, "largest_spin_moment_within_a_sphere_μB": 1.98}, "ground_state": {"method": "r²SCAN", "program": "dft", "energy_above_hull_meV_per_atom": 41, "magnetic_order": "antiferromagnetic"}, "notes_on_the_results": {"notes": ["In the calculated order, spins are parallel out to 4.84 Å, and opposed in all of the V–V pairs at 6.63 Å and in none at 6.84 Å. The real crystal's pattern can be another.", "It isn't an altermagnet, since a translation takes one spin's atoms to the other's, which makes the two spins' bands the same at every k-point. None of the orders that were searched is one."]}}